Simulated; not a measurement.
{"formula": "Y4N2Se2S", "space_group": "C2/m", "property": "infrared spectrum", "method": {"name": "r²SCAN, from the harmonic vibrations at Γ and the Born charges", "program": "dft", "known_error": "In our tests of r²SCAN on 200 measured infrared and Raman lines of 41 crystals, half of the frequencies were within 1.6% and nine in ten within 7%, soft ones worst, but no intensity was compared with a measurement."}, "notes": ["By symmetry, the optical modes are 8Ag + 4Bg, seen in Raman spectra alone; and 4Au + 8Bu, seen in infrared spectra alone.", "Only a few kinds of bond are examined in naming a mode's motion, so it may also stretch others.", "The lines are at their harmonic, transverse frequencies. Stability away from Γ wasn't calculated. Intensities are areas, averaged over directions and for a mole of the formula as it's written. A relative one has the largest as 100, and is null where symmetry forbids the line. Brackets give the direction of the field that is absorbed. Only the main shares of the kinetic energy are given.", "The remaining notes are on the crystal's structure and ground state.", "The gap in r²SCAN is typically 20 to 30% too narrow, by our tests."], "structure": {"cell": {"a": 13.254, "b": 3.905, "c": 10.077, "beta": 129.8}, "sites": [["Y", "4i", 0.241, 0, 0.3561], ["Y", "4i", 0.4415, 0, 0.1438], ["N", "4i", 0.3531, 0, 0.6403], ["Se", "4i", 0.165, 0, 0.7725], ["S", "2a", 0, 0, 0]], "relaxed_in": "r²SCAN", "starting_structure": "a calculated one, made by putting other elements into a structure from the Materials Project or the Crystallography Open Database and relaxing it with the learned potential PET-OMat"}, "values": {"infrared_active_lines": 12, "strongest_line_cm-1": 580, "its_intensity_km_per_mol": 3193, "total_intensity_km_per_mol": 8662, "highest_polar_longitudinal_frequency_cm-1": 694, "lines": [{"frequency_cm-1": 86, "symmetry": "Bu (⊥ b)", "relative_intensity": 4, "raman_active": false, "kinetic_energy": "Se 68%, Y 28%"}, {"frequency_cm-1": 90, "symmetry": "Ag", "relative_intensity": null, "raman_active": true, "kinetic_energy": "Se 53%, Y 44%"}, {"frequency_cm-1": 95, "symmetry": "Bg", "relative_intensity": null, "raman_active": true, "kinetic_energy": "Y 53%, Se 47%"}, {"frequency_cm-1": 110, "symmetry": "Ag", "relative_intensity": null, "raman_active": true, "kinetic_energy": "Se 73%, Y 26%"}, {"frequency_cm-1": 114, "symmetry": "Au (∥ b)", "relative_intensity": 2, "raman_active": false, "kinetic_energy": "Y 82%"}, {"frequency_cm-1": 145, "symmetry": "Bu (⊥ b)", "relative_intensity": 2, "raman_active": false, "kinetic_energy": "Y 76%"}, {"frequency_cm-1": 148, "symmetry": "Ag", "relative_intensity": null, "raman_active": true, "kinetic_energy": "Y 93%"}, {"frequency_cm-1": 160, "symmetry": "Bg", "relative_intensity": null, "raman_active": true, "kinetic_energy": "Y 98%"}, {"frequency_cm-1": 164, "symmetry": "Au (∥ b)", "relative_intensity": 9, "raman_active": false, "kinetic_energy": "Se 58%, Y 38%"}, {"frequency_cm-1": 169, "symmetry": "Bg", "relative_intensity": null, "raman_active": true, "kinetic_energy": "Se 51%, Y 49%"}, {"frequency_cm-1": 175, "symmetry": "Ag", "relative_intensity": null, "raman_active": true, "kinetic_energy": "Se 53%, Y 47%"}, {"frequency_cm-1": 192, "symmetry": "Bu (⊥ b)", "relative_intensity": 15, "raman_active": false, "kinetic_energy": "Se 59%, Y 41%"}, {"frequency_cm-1": 217, "symmetry": "Bu (⊥ b)", "relative_intensity": 3, "raman_active": false, "kinetic_energy": "S 50%, Y 48%"}, {"frequency_cm-1": 227, "symmetry": "Ag", "relative_intensity": null, "raman_active": true, "kinetic_energy": "Y 84%, Se 15%"}, {"frequency_cm-1": 228, "symmetry": "Bu (⊥ b)", "relative_intensity": 3, "raman_active": false, "kinetic_energy": "Y 56%, S 42%"}, {"frequency_cm-1": 235, "symmetry": "Au (∥ b)", "relative_intensity": 17, "raman_active": false, "kinetic_energy": "S 88%"}, {"frequency_cm-1": 258, "symmetry": "Ag", "relative_intensity": null, "raman_active": true, "kinetic_energy": "Y 98%"}, {"frequency_cm-1": 267, "symmetry": "Bu (⊥ b)", "relative_intensity": 19, "raman_active": false, "kinetic_energy": "S 84%"}, {"frequency_cm-1": 351, "symmetry": "Au (∥ b)", "relative_intensity": 59, "raman_active": false, "kinetic_energy": "N 91%", "motion": "stretches Y–N"}, {"frequency_cm-1": 394, "symmetry": "Ag", "relative_intensity": null, "raman_active": true, "kinetic_energy": "N 96%", "motion": "stretches Y–N"}, {"frequency_cm-1": 410, "symmetry": "Bg", "relative_intensity": null, "raman_active": true, "kinetic_energy": "N 99%", "motion": "stretches Y–N"}, {"frequency_cm-1": 477, "symmetry": "Bu (⊥ b)", "relative_intensity": 38, "raman_active": false, "kinetic_energy": "N 90%", "motion": "stretches Y–N"}, {"frequency_cm-1": 580, "symmetry": "Bu (⊥ b)", "relative_intensity": 100, "raman_active": false, "kinetic_energy": "N 92%", "motion": "stretches Y–N"}, {"frequency_cm-1": 658, "symmetry": "Ag", "relative_intensity": null, "raman_active": true, "kinetic_energy": "N 96%", "motion": "stretches Y–N"}]}, "ground_state": {"method": "r²SCAN", "program": "dft", "energy_above_hull_meV_per_atom": 0, "magnetic_order": "none"}, "notes_on_the_results": {"notes": ["The Born charges, as means over directions and each element's atoms, are 3.64 for Y, −3.64 for N, −2.37 for Se and −2.54 for S. A line's dipole needn't follow from the mean Born charges, since their principal values run from 2.67 to 4.49 for Y, from −4.68 to −2.72 for N, from −2.78 to −1.56 for Se and from −3.04 to −1.97 for S."]}, "run_times": {"this_property": ["r²SCAN DFPT Γ-point phonons, permittivity and Born charges with their ground state (9 atoms, 81 k-points, further k-points of its own for the field's response): 26 s on 16 vCPUs (AMD EPYC)."]}}